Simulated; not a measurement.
{"formula": "BaNi2SbAs", "space_group": "P4/nmm", "property": "optical response and colour of a metal", "method": {"name": "r²SCAN", "program": "dft", "known_error": "In our tests on 21 metals, its reflectance near 633 nm missed the measured one by 4 percentage points in the median, but by 19 to 28 in copper, TiN and AuAl₂, and in an earlier test by 38 in VN."}, "notes": ["The spectrum is that of independent particles, without local fields or spin–orbit coupling. The free electrons' damping isn't calculated, but taken as 0.1 eV. The transitions between bands are smeared by 0.1 eV, and their lifetimes, which would smooth peaks and dips, are left out.", "A reflectance is a flat surface's at normal incidence, and the colour is that of its mirror reflection in daylight. They and ε are means over polarisations. The film is free-standing and has that mean ε, and the sunlight is AM1.5G. The sphere is far smaller than the wavelength, and a value for a range is a mean over photon energy. The dip is the lowest clear local minimum from 390 to 750 nm, and its place is only rough.", "The lowest plasmon is taken as the first energy at which ε₁ rises through zero with an ε₂ under 2, or under 5 if that zero is sharp. The strongest peak of energy loss can lie far higher. Over 8 eV ε₁ often grazes zero, so the plasmon can be many eV wide, and another zero could have counted. Its energy hasn't been tested against measurement."], "structure": {"origin_choice": 2, "cell": {"a": 4.47, "c": 10.268}, "sites": [["Ba", "2c", 0.25, 0.25, 0.2611], ["Ni", "2a", 0.75, 0.25, 0], ["Ni", "2c", 0.25, 0.25, 0.5949], ["Sb", "2c", 0.25, 0.25, 0.8764], ["As", "2b", 0.75, 0.25, 0.5]], "relaxed_in": "r²SCAN", "starting_structure": "a calculated one from the Open Quantum Materials Database"}, "values": {"unscreened_plasma_energy_of_free_electrons_eV": 4.0, "least_unscreened_plasma_energy_over_polarisations_eV": 1.84, "polarisation_of_plasmon_and_onset": "across c", "lowest_plasmon_eV": 12.6, "interband_onset_eV": null, "reflectance_percent": {"450 nm": 31, "550 nm": 32, "633 nm": 45, "650 nm": 47}, "permittivity_at_633_nm": {"ε1": -2.3, "ε2": 7.9}, "dip_in_reflectance": {"wavelength_nm": 510, "reflectance_percent": 28}, "interband_ε2": {"0.5 eV": 47, "0.75 eV": 34, "1 eV": 26, "1.25 eV": 13, "1.5 eV": 11, "2 eV": 7.4, "3 eV": 7.9, "5 eV": 6.6}, "plasmonic_quality_−ε1/ε2_at_633_nm": 0.28, "colour_CIELAB": {"L*": 65, "a*": 11, "b*": 4, "C*": 12}, "sunlight_absorbed_by_an_opaque_piece_percent": 48, "daylight_through_a_10_nm_film_percent": 53, "width_of_hyperbolic_range_eV": 0.0, "absorption_of_a_small_sphere_in_water_um2_per_um3": {"400 to 700 nm": 21, "700 to 1350 nm": 9.8}, "mean_interband_ε2_from_800_to_2500_nm": 24}, "ground_state": {"method": "r²SCAN", "program": "dft", "energy_above_hull_meV_per_atom": 93, "magnetic_order": "none"}, "notes_on_the_results": {"notes": ["The free electrons' plasma energy is 4.00 eV (4.7 across c and 1.8 along c). The plasmon is given for light polarised across c, where the crystal conducts best. That polarisation's ε₁ first rises through zero at 2.26 eV, but with an ε₂ of 7.2 that is too damped to count as a plasmon. The lowest zero that is sharp, or has little loss, is the plasmon at 12.60 eV.", "Up to 8 eV, the mean ε₂ of the transitions between bands has local peaks of 11 at 4.1 eV and 7.9 at 5.9 eV. For light polarised across c, the ε₂ of the transitions between bands is already over 1 at 0.3 eV, the lowest energy that is looked at, so no onset is given. A clear window, in which it stays under 1 just above the plasmon, is looked for only where the plasmon lies under 5 eV.", "At 633 nm, by axis, ε is −2.9 + 9.0i across c and −0.94 + 5.9i along c. Depending on the polarisation, it reflects 49% across c and 37% along c, a contrast of 11 points by the unrounded values.", "Between 0.5 and 5 eV, a small sphere of it in water absorbs with its most prominent peak at 2.04 eV, where its cross-section for each volume is 27 μm² per μm³ and ε is −0.12 + 4.9i for the polarisation that absorbs most. By 5 eV that cross-section has risen further, to 62. The sphere's plasmon needs ε₁ near −3.5 and a small ε₂.", "From 4.73 eV to 5.37 eV, ε₁ is negative for one polarisation and positive for another, and that is the widest of several such stretches. But to count as hyperbolic it has to be larger in size than ε₂ in both, and no such range is 0.05 eV wide. Within that stretch it comes nearest at 5.04 eV, where ε is −1.2 + 6.9i across c and 2.0 + 5.5i along c."]}, "run_times": {"this_property": ["r²SCAN single point with independent-particle optics (10 atoms, 294 k-points, 147-point k-mesh for the optics, 167 bands, k·p interpolation between the k-points): 2.9 min on 4 vCPUs (Intel Xeon)."]}}